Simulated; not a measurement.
{"formula": "CuTiPSe5", "space_group": "P-1", "property": "point defect", "of": {"defect": "Se vacancy", "site": ["Se", "2i", 0.0925, 0.0806, 0.2943]}, "method": {"name": "r²SCAN+rVV10 supercell at one k-point, searched from several starting structures in PBEsol, corrected for its size, and set against HSE06's band edges", "program": "VASP 6.6.1, with our DFT code for the band edges and the permittivity, and pydefect 0.10.1 for the correction", "known_error": "Seven anion vacancies' levels were 0.6 eV from measured ones on average; formation energies were 0.5 eV off for Schottky and Frenkel pairs, nearly all in halides, and a like calculation of neutral oxygen vacancies was 0.8 eV off."}, "notes": ["The remaining notes are on the crystal's structure and ground state.", "r²SCAN+rVV10 puts Cu's and Ag's filled d levels too high, so such a compound's gap is typically 0.6 to 1.1 eV too narrow, and can close."], "caution": "Some of these results are doubtful; see the notes after them.", "structure": {"cell": {"a": 7.29, "b": 7.202, "c": 15.276, "alpha": 78.32, "beta": 89.96, "gamma": 76.75}, "sites": [["Cu", "2i", 0.0355, 0.3471, 0.3714], ["Cu", "2i", 0.447, 0.732, 0.8628], ["Ti", "2i", 0.2256, 0.4997, 0.4998], ["Ti", "2i", 0.2727, 0.5028, 0.9999], ["P", "2i", 0.0649, 0.2148, 0.1554], ["P", "2i", 0.4636, 0.6578, 0.6478], ["Se", "2i", 0.0088, 0.4596, 0.8848], ["Se", "2i", 0.0616, 0.2289, 0.529], ["Se", "2i", 0.0925, 0.0806, 0.2943], ["Se", "2i", 0.1534, 0.8667, 0.9257], ["Se", "2i", 0.2516, 0.5549, 0.3283], ["Se", "2i", 0.275, 0.4438, 0.6717], ["Se", "2i", 0.3191, 0.1395, 0.0716], ["Se", "2i", 0.4122, 0.8996, 0.7113], ["Se", "2i", 0.4393, 0.7597, 0.4997], ["Se", "2i", 0.4754, 0.612, 0.1003]], "relaxed_in": "r²SCAN+rVV10", "starting_structure": "a guess, made by putting other elements into another crystal's structure, and relaxing or resizing it with learned potentials"}, "values": {"host_band_gap_eV": 0.93, "stable_charges": [0], "further_charges_may_be_stable": true, "transition_levels": [], "formation_energy_with_fermi_level_at_valence_band_top_eV": {"0": 0.72}, "formation_energy_with_fermi_level_in_mid_gap_eV": 0.72, "growth_for_these_energies": {"favours_the_defect": "most", "chemical_potentials_from_elements_at_0_K_eV": {"Se": -0.15}, "in_equilibrium_with": ["solid TiSe₂ from the Materials Project", "solid CuP₂Se from OQMD", "solid Cu₃PSe₄ from the Materials Project"]}, "opposite_growth": {"chemical_potentials_from_elements_at_0_K_eV": {"Se": 0.0}, "in_equilibrium_with": ["elemental Se"], "adds_to_formation_energy_eV": 0.15}}, "ground_state": {"method": "r²SCAN+rVV10", "program": "our DFT code", "energy_above_hull_meV_per_atom": 0, "magnetic_order": "none"}, "notes_on_the_results": {"notes": ["Charges from +2 to 0 were calculated, in a supercell of 96 atoms whose images lie 11.4 Å apart. There, at one mean-value k-point, away from Γ, VASP relaxed eight defect structures with PBEsol, and then, with r²SCAN+rVV10, the best at each charge that the defect held. A relaxation stops, often at its first step in the second functional, once it is predicted to gain under 4 meV more in the first or 8 meV in the second, and that gain is counted. One that runs out of steps may have up to 50 meV left. The size correction (after Kumagai and Oba) uses a static permittivity of 6.7 to 19.0 by axis, from our DFT code's perturbation theory with r²SCAN. That functional gives this crystal a direct gap of only 0.40 eV, so the permittivity is a rough one, from a coarse k-mesh that avoids the points of high symmetry. Of three sites it is on the one that is lowest at a charge of +2, by 0.42 and 1.41 eV in PBEsol. Its other charges were started only there, and on another site its levels may differ. Of the ten sites that Se has, only three were calculated.", "Aligned by the mean electrostatic potential, HSE06's valence-band top lies 0.24 eV below r²SCAN+rVV10's, and its conduction-band bottom 0.32 eV above r²SCAN+rVV10's, whose gap is 0.37 eV with the supercell's settings. Unless it is said below, a deep level stays put while those edges move, so its depth changes by that edge's shift.", "The defect is neutral at every Fermi level, with no level in the gap.", "At a charge of 0, its nearest P (at first 2.14 Å away) moves about 0.1 Å inwards, and its nearest Cu (at first 2.41 Å away) moves about 0.35 Å outwards.", "No run was made at a negative charge, since the search stops where PBEsol shows no level of the defect's own for more electrons, so such a state isn't ruled out."]}, "run_times": {"this_property": ["Our DFT code, r²SCAN single point, 2 runs (32 atoms): 12 s (16 k-points) and 31 s (60 k-points) on 16 vCPUs (AMD EPYC).", "Our DFT code, r²SCAN single point with band energies, 3 runs (32 atoms): from 21 s (24 k-points, bands at 4 k-points) to 87 s (36 k-points, bands at 134 k-points) on 16 vCPUs, summing to 2.4 min.", "Our DFT code, HSE06 single point with band energies (32 atoms, 12 k-points, bands at 2 k-points): 5.8 min on 32 vCPUs (Intel Xeon).", "Our DFT code, HSE06 single point (32 atoms, 12 k-points): 4.2 min on 32 vCPUs (Intel Xeon).", "Our DFT code, r²SCAN DFPT permittivity and Born charges with their ground state (32 atoms, 12 k-points): 32 min on 16 vCPUs (AMD EPYC).", "Our DFT code, r²SCAN DFPT Γ-point phonons with their ground state (32 atoms, 12 k-points): 2.6 min on 16 vCPUs (AMD EPYC).", "pydefect, finite-size charge corrections, 5 runs: 2 to 4 s each on 4 vCPUs (AMD EPYC), summing to 14 s.", "Its runs, timed or not, include those on the perfect crystal, and any on an element, but not those behind its hull of competing phases."]}}